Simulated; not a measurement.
{"formula": "Mn3Al9Si", "space_group": "P6_3/mmc", "property": "thermal expansion", "method": {"name": "the quasi-harmonic approximation to first order (Grüneisen's relation), by finite displacements in r²SCAN", "program": "The DFT code for the forces and stresses, with our own scripts for the phonons and their sums", "known_error": "In our test of r²SCAN on 24 metals, mostly elements, the mean coefficient near 300 K was typically 10% from the measured one, and nine in ten were within 27%, while along an axis r²SCAN and PBEsol differed by up to 7 × 10⁻⁶/K in seven metals, and by 17 in a layered one."}, "notes": ["The phonons are frozen waves at one special wavevector, in a supercell of 52 atoms, with the crystal pulled and pushed by up to 0.8%.", "The modes and the stiffness are kept as at 0 K, so above 300 K a real crystal's coefficient usually rises further than these do.", "The full quasi-harmonic approximation, which lets the crystal soften as it swells, is no surer than the first order. Here the full approximation takes each frequency as a straight line in the strain. In our test on seven cubic crystals, a fifth to a third of its rise over the first-order value came from that simplification.", "In our test, a finer set of wavevectors typically moved the Grüneisen parameter of a group of modes by under 0.1, but by up to 0.4, and its mean frequency by up to 6%.", "The listed modes are at the volume of 0 K, and their Grüneisen parameters are for pressure from all sides. A single mode's is less sure than a group's, above all at a low frequency.", "In a metal the axes are much less sure than their mean.", "Left out are defects, melting and other changes of phase, and any anharmonicity beyond the modes' shift with strain.", "The spins are held in their order of 0 K at every temperature, so the change of volume as that order is lost, as in Invar, is left out too, as is their heat capacity.", "Heat's excitation of an ion's low-lying d or f levels isn't calculated, so where such levels are unequally filled the axes can be far off.", "In our test of r²SCAN on magnetic metals, the mean coefficient was 1% too high for Fe, 18% too high for Co, 19% too low for Ni (against values from memory), and 2.4 times the measured one for Cr, which is near its Néel point.", "A mean coefficient is over the directions, and at one temperature unless a range is named. The bulk moduli are Reuss's bound. Those at 0 and 300 K are the static lattice's at those temperatures' volumes, so they have only the softening that comes from swelling. The modes are grouped by frequency, and their Grüneisen parameters are weighted by heat capacity. Those, the thermal pressures and any compliances are at the volume of 0 K with zero-point motion, and the mean coefficient is the thermal pressure over three times the modulus there.", "The remaining notes are on the crystal's structure and ground state.", "r²SCAN can give a metal moments that are too large, or that the real one lacks, and can choose the wrong order."], "caution": "Some of these results are doubtful; see the notes after them.", "structure": {"cell": {"a": 7.47, "c": 7.677}, "sites": [["Mn", "6h", 0.1166, 0.2332, 0.25], ["Al", "6h", 0.4574, 0.9148, 0.25], ["Al", "12k", 0.2026, 0.4052, 0.562], ["Si", "2a", 0, 0, 0]], "relaxed_in": "r²SCAN", "starting_structure": "a calculated one from the Materials Project"}, "values": {"mean_linear_expansion_at_300_K_1e-6_per_K": 11.9, "expansion_by_axis_at_300_K_1e-6_per_K": {"a": 11.1, "b": 11.1, "c": 13.7}, "thermal_pressure_by_axis_at_300_K_MPa_per_K": {"a": 4.1, "b": 4.1, "c": 4.1}, "compliances_at_0_K_per_TPa": {"S11 + S12": 3.5, "S13": -0.82, "S33": 5.04}, "mean_linear_expansion_by_temperature_1e-6_per_K": {"100 K": 5.3, "200 K": 10.3, "300 K": 11.9, "400 K": 12.6, "500 K": 12.9, "700 K": 13.2, "1000 K": 13.3, "1300 K": null}, "mean_linear_expansion_from_300_to_1000_K_1e-6_per_K": 13.0, "fully_quasi_harmonic_expansion_at_300_K_1e-6_per_K": 12.6, "electrons_part_of_expansion_1e-6_per_K": -0.1, "mean_gruneisen_parameter_at_300_K": 1.6, "mean_frequency_by_third_of_the_modes_cm-1": {"lowest": 176, "middle": 251, "highest": 341}, "gruneisen_parameter_by_third_of_the_modes": {"lowest": 1.6, "middle": 1.6, "highest": 1.6}, "part_of_mean_expansion_by_third_of_the_modes_1e-6_per_K": {"lowest": 4.2, "middle": 4.1, "highest": 3.7}, "thermal_pressure_at_300_K_MPa_per_K": 4.1, "zero_point_swelling_percent_of_volume": 0.75, "volume_at_300_K_Å3_per_atom": 14.47, "density_at_300_K_g_per_cm3": 3.85, "static_bulk_modulus_GPa": 118, "bulk_modulus_at_0_K_GPa": 114, "bulk_modulus_at_300_K_GPa": 112, "heat_capacity_at_constant_pressure_at_300_K_J_per_K_mol_atoms": 22.5, "specific_heat_at_300_K_J_per_g_K": 0.672, "electrons_part_of_heat_capacity_J_per_K_mol_atoms": 0.3, "calculated_wavevectors": [{"at": "A", "modes_as_cm-1_and_gruneisen_parameter": [[92, 1.5], [92, 1.5], [92, 1.5], [92, 1.5], [147, 2.0], [147, 2.0], [166, 1.7], [166, 1.7], [166, 1.7], [166, 1.7], [190, 1.22], [190, 1.22], [197, 1.69], [197, 1.69], [197, 1.69], [197, 1.69], [203, 1.53], [203, 1.53], [205, 1.48], [205, 1.48], [207, 1.61], [207, 1.61], [207, 1.61], [207, 1.61], [214, 1.63], [214, 1.63], [214, 1.63], [214, 1.63], [226, 1.7], [226, 1.7], [226, 1.7], [226, 1.7], [233, 1.59], [233, 1.59], [245, 1.73], [245, 1.73], [245, 1.73], [245, 1.73], [254, 2.01], [254, 2.01], [256, 1.61], [256, 1.61], [256, 1.61], [256, 1.61], [263, 1.4], [263, 1.4], [263, 1.4], [263, 1.4], [284, 1.36], [284, 1.36], [291, 1.9], [291, 1.9], [294, 1.31], [294, 1.31], [301, 1.82], [301, 1.82], [301, 1.82], [301, 1.82], [302, 1.81], [302, 1.81], [312, 1.55], [312, 1.55], [312, 1.55], [312, 1.55], [329, 1.98], [329, 1.98], [334, 1.61], [334, 1.61], [334, 1.61], [334, 1.61], [389, 1.47], [389, 1.47], [408, 1.59], [408, 1.59], [408, 1.59], [408, 1.59], [412, 1.68], [412, 1.68]]}]}, "ground_state": {"method": "r²SCAN", "program": "dft", "energy_above_hull_meV_per_atom": 0, "magnetic_order": "ferromagnetic"}, "notes_on_the_results": {"notes": ["The wavevectors were chosen by the learned potential PET-OMat, which gives 13.8 × 10⁻⁶/K for the mean coefficient at 300 K, on a structure that the potential relaxed and DFT didn't. In our tests on smaller cells such a set typically missed a denser one's mean coefficient by 1%, and one time in ten by 4%, and an axis by three times as much.", "By 1300 K its length along an axis has changed by over 1.7%, beyond which this first-order theory isn't trusted. At face value, and if the crystal stays solid, its mean coefficient is 13.3 × 10⁻⁶/K at 1300 K, which isn't counted as a result.", "No mode at these wavevectors has a negative Grüneisen parameter.", "In DFT the crystal has no imaginary mode at the wavevectors that were calculated for these numbers, near the volume that zero-point motion gives it. The electrons are smeared by 0.25 eV, which can hide an instability that comes from states near the Fermi level. The crystal is stable throughout the zone in the learned potential PET-OMat, on a structure that the potential relaxed and DFT didn't.", "A separate calculation of its harmonic spectrum, by frozen waves, found no imaginary mode at its own wavevectors."]}, "run_times": {"this_property": ["The learned potential PET-OMat, relaxation, and quasi-harmonic phonons in supercells (26-atom unit cell): 3.5 min on 4 vCPUs (Intel Xeon).", "r²SCAN single point, 38 runs (spin-polarised): from 13 s (26 atoms, 5×5×5 k-mesh) to 2.6 min (52 atoms, 50 k-points) on 16 vCPUs (AMD EPYC), summing to 46 min.", "Together these used 12 vCPU-hours."]}}